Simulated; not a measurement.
{"formula": "ScHf2TiN4", "space_group": "P2/m", "property": "magnetic ground state among collinear orders", "method": {"name": "r²SCAN", "program": "dft", "known_error": "On metals with no moment on V to Ni or in an f shell in our tests, it told rightly whether a magnet has a net moment or is an antiferromagnet in 4 of 7, gave moments to 7 of 18 that have no magnetic order, and made weak magnets' moments several times too large. Its competing phases and elements may have used any of our builds. Put on one zero, their energies agreed within 0.13 meV per atom in nine of ten, but about one magnetic run in fifty ended in another state."}, "notes": ["The moments are spins alone, and a site's is that within a sphere whose radius is about 0.4 of its atom's shortest bond.", "The values with spin–orbit coupling rest on a further run, with no atom moved and the spins started along c. All the others leave it out."], "caution": "Some of these results are doubtful; see the notes after them.", "values": {"magnetic_order": "antiferromagnetic", "kind_of_order_is_decided_in_this_method": false, "net_moment_μB_per_formula_unit": 0.0, "site_moments_μB": {"Ti": [0.28, -0.28]}, "with_spin_orbit": {"sizes_of_spin_moments_μB": {"Ti": 0.33}}, "without_it_on_the_same_k_points": {"sizes_of_spin_moments_μB": {"Ti": 0.33}}}, "structure": {"cell": {"a": 5.435, "b": 3.156, "c": 5.468, "beta": 109.52}, "sites": [["Sc", "1a", 0, 0, 0], ["Hf", "1e", 0.5, 0.5, 0], ["Hf", "1g", 0.5, 0, 0.5], ["Ti", "1f", 0, 0.5, 0.5], ["N", "2m", 0.248, 0, 0.7469], ["N", "2n", 0.2511, 0.5, 0.2529]], "relaxed_in": "r²SCAN", "starting_structure": "a calculated one from the Alexandria database"}, "ground_state": {"method": "r²SCAN", "program": "dft", "energy_above_hull_meV_per_atom": 33}, "notes_on_the_results": {"notes": ["The magnetic order is undecided, since the lowest states are too close to rank with confidence. The values are for one of them. Spins are opposed in all of the Ti–Ti pairs at 3.16 Å. The spins form alternating (010) layers, 3.2 Å apart. Only some starts reach its moments, and DFT often gives such a metal moments that the real one lacks, so this one's may not be real.", "This is the lowest state found from ten collinear starts. With the two compared states relaxed and with the full k-points, this state lies 0.7 meV per Ti below the state without moments."]}}